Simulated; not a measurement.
{"formula": "Ba2Sm2Fe4O11", "space_group": "Cmmm", "property": "Bader charges", "method": {"name": "r²SCAN+U (U = 2.5 eV on Fe), with Bader's analysis of the density", "program": "our DFT code", "known_error": "In our tests on ten compounds of lanthanides with 4f in the core, our DFT code's charge on the lanthanide was 0.03 to 0.08 e higher than VASP's, and no other element's differed by more."}, "notes": ["Sites are numbered by element in the order of the structure's list, and are given only where an element's atoms differ by 0.05 e or more.", "A Bader charge is not an oxidation state: in a salt it's usually smaller, and in an alloy it also counts how the atoms share the space.", "Our own script averages the atoms' charges, and gives any maximum of the density on a bond between two like atoms of a non-metal or metalloid to those atoms.", "The remaining notes are on the crystal's structure and ground state.", "A measured crystal that otherwise matches it is reported with a distortion to a lower symmetry, which the calculated one lacks.", "Sm is calculated as trivalent, with its 4f electrons held in the core, so their moment and levels are left out. Its PAW file is pslibrary's, regenerated with an added f projector that was set by agreement with VASP.", "Sm's empty 4f level may really lie below the conduction band, and narrow the gap.", "In our tests on oxides, the gap in r²SCAN with a U missed measured ones by 0.5 eV on average, and was about as often too wide as too narrow.", "r²SCAN+U can choose the wrong magnetic order, or give one to a crystal that really has none."], "structure": {"cell": {"a": 7.964, "b": 15.509, "c": 3.887}, "sites": [["Ba", "4e", 0.25, 0.25, 0], ["Sm", "4g", 0.2711, 0, 0], ["Fe", "4j", 0, 0.1235, 0.5], ["Fe", "4j", 0, 0.3765, 0.5], ["O", "2c", 0.5, 0, 0.5], ["O", "4i", 0, 0.0905, 0], ["O", "4i", 0, 0.3831, 0], ["O", "4j", 0, 0.2469, 0.5], ["O", "8q", 0.2413, 0.1037, 0.5]], "relaxed_in": "r²SCAN+U (U = 2.5 eV on Fe)", "starting_structure": "a measured one from the Crystallography Open Database"}, "values": {"mean_charges_e": {"Ba": 1.56, "Sm": 2.22, "Fe": 1.84, "O": -1.36}, "charges_of_unlike_sites_e": {"Fe1": 1.79, "Fe2": 1.88, "O1": -1.31, "O2": -1.35, "O3": -1.36, "O4": -1.35, "O5": -1.37}, "mean_basin_volumes_Å3": {"Ba": 21.3, "Sm": 14.9, "Fe": 7.9, "O": 12.4}}, "ground_state": {"method": "r²SCAN+U", "program": "our DFT code", "energy_above_hull_meV_per_atom": 19, "magnetic_order_without_4f_moments": "antiferromagnetic"}, "notes_on_the_results": {"notes": ["The remaining notes are on the crystal's structure and ground state.", "The crystal's relaxation began in space group Pmna with 38 atoms in the primitive cell, and ended within 0.03 Å of the higher symmetry of space group Cmmm."]}, "run_times": {"this_property": ["Our DFT code, r²SCAN+U single point with Bader charges (76 atoms, 48 k-points, spin-polarised): 3.1 min on 16 vCPUs (AMD EPYC)."]}}